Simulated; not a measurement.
{"formula": "RbNpH2Cl8", "space_group": "P-1", "property": "band gap", "method": {"name": "HSE06, without phonons or spin–orbit coupling", "program": "dft", "known_error": "We have no test on such magnets, and in our tests on four magnetic dioxides of actinides HSE06 missed the measured gap by 0.3 eV on average."}, "notes": ["Whether the gap is direct is judged in the zone of the magnetic cell, which is twice as large as the crystal's primitive cell and folds its bands.", "Spin–orbit coupling, which is left out, splits a partly filled f shell, and may change this gap markedly.", "The remaining notes are on the crystal's structure and ground state.", "A partly filled 5f shell has several states in r²SCAN, and a calculation can end in one that is up to 0.1 eV per atom above the lowest, with another gap and another ranking of the magnetic orders.", "The ground state's moments on neptunium are the spins alone, without the orbital moments that spin–orbit coupling brings. The real moments on neptunium, and their order, may be quite different, or they may vanish.", "r²SCAN puts the filled 5f levels of neptunium too high and the empty ones too low, so the real gap may be much wider than r²SCAN's, as it was by 1.5 to 2 eV in our tests of three dioxides.", "r²SCAN+rVV10 can choose the wrong magnetic order, or give one to a crystal that really has none."], "caution": "The crystal's structure or ground state is in some doubt; see the notes after the results.", "values": {"band_gap_eV": 2.63, "gap_type": "indirect", "least_direct_gap_eV": 2.68, "band_gap_with_spin_orbit_eV": null}, "structure": {"cell": {"a": 6.371, "b": 6.207, "c": 9.098, "alpha": 79.54, "beta": 74.58, "gamma": 78.13}, "sites": [["Rb", "1a", 0, 0, 0], ["Np", "1b", 0, 0, 0.5], ["H", "2i", 0.3025, 0.5309, 0.7309], ["Cl", "2i", 0.2554, 0.0871, 0.6416], ["Cl", "2i", 0.2447, 0.6322, 0.4692], ["Cl", "2i", 0.2277, 0.1618, 0.2459], ["Cl", "2i", 0.2946, 0.4824, 0.8769]], "relaxed_in": "r²SCAN+rVV10", "starting_structure": "a calculated one from the Alexandria database"}, "ground_state": {"method": "r²SCAN+rVV10", "program": "dft", "energy_above_hull_meV_per_atom": 24, "band_gap_eV": 1.1, "band_gap_with_spin_orbit_eV": 0.95, "magnetic_order": "antiferromagnetic"}, "notes_on_the_results": {"notes": ["HSE06 with spin–orbit coupling isn't set up here for magnets. The change that the coupling makes in r²SCAN+rVV10 would leave a gap of 2.48 eV, but what it does to this partly filled shell there needn't hold in HSE06.", "The remaining notes are on the crystal's structure and ground state.", "The crystal's relaxation moved far from the starting structure."]}, "run_times": {"this_property": ["HSE06 single point with band energies, 2 runs (24 atoms, 12 k-points, bands at 6 k-points, spin-polarised): 14 to 22 min each on 32 vCPUs (Intel Xeon).", "PBEsol+U single point, 2 runs (24 atoms, 8 k-points, spin-polarised): 44 s to 5.7 min each on 4 vCPUs (Intel Xeon).", "PBEsol+U search for the lowest filling of the orbitals (24 atoms, 8 k-points, spin-polarised, light settings): 7.0 min on 4 vCPUs (Intel Xeon).", "Together these used 20 vCPU-hours."]}}